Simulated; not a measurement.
{"formula": "Sc8Ru2Ga", "space_group": "Imm2", "property": "surface energy and work function", "of": {"face": "(0 1 0)", "termination": "half a plane of Sc2Ga, with Sc at 1.65 Å beneath it as cut"}, "method": {"name": "r²SCAN on a slab", "program": "dft", "known_error": "In our r²SCAN tests, work functions were 0.2 eV too low on average and up to 0.7 (37 faces of 16 crystals), and five elements' mean surface energies within 21% of measurement; compounds' are untested."}, "notes": ["The surface stress is rough: in our test on one face of a metal, it went from 0.8 to 1.9 N/m with the mesh and the thickness.", "The cut leaves half of one plane on each side, and a face that ends in a whole plane can have very different values.", "The cut breaks 32.3 Sc–Sc (3.02 to 3.46 Å), 9.7 Sc–Ga (2.78 to 3.06 Å) and 3.2 Sc–Ru (2.75 Å) bonds per nm², for the two new faces together.", "The slab is bare and stoichiometric. A learned potential (PET-OMat) chose its cut and starting positions, from which r²SCAN relaxed it. A reconstruction may have been missed, and no other thickness was tried."], "structure": {"cell": {"a": 4.807, "b": 14.65, "c": 6.443}, "sites": [["Sc", "2a", 0, 0, 0], ["Sc", "2b", 0, 0.5, 0.2155], ["Sc", "4d", 0, 0.166, 0.6317], ["Sc", "4d", 0, 0.2099, 0.0936], ["Sc", "4d", 0, 0.3877, 0.7765], ["Ru", "4d", 0, 0.3301, 0.3976], ["Ga", "2a", 0, 0, 0.4222]], "relaxed_in": "r²SCAN", "starting_structure": "a calculated one from the Alexandria database", "slab": {"atoms": 44, "thickness_A": 14.7, "surface_cell": {"a": 4.81, "b": 12.89, "gamma": 90.0}}}, "values": {"surface_energy_J_per_m2": 1.49, "work_function_eV": 3.08, "tensile_surface_stress_averaged_over_directions_N_per_m": 1.4, "outer_atoms_move_out_from_slab_middle_A": {"Sc": {"least": -0.44, "greatest": -0.33}, "Ga": -0.24}}, "ground_state": {"method": "r²SCAN", "program": "dft", "energy_above_hull_meV_per_atom": 28, "magnetic_order": "none"}, "notes_on_the_results": {"notes": ["Another cut of this face gives 1.5 J/m², as the mean of its two sides."]}, "run_times": {"this_property": ["The learned potential PET-OMat, first guess at the structure, which DFT may not use (11 atoms): 7 s on 4 vCPUs (AMD EPYC).", "The learned potential PET-OMat, screening and relaxations of candidate slabs, 4 runs (at most 112 atoms): from 44 s (1 face) to 6.4 min (14 faces) on 16 vCPUs (AMD EPYC), summing to 9.4 min.", "r²SCAN relaxation in a fixed cell, 5 runs (cell with vacuum): from 43 s (22 atoms, 64 k-points, 5 steps) to 3.4 min (55 atoms, 18 k-points, 8 steps) on 16 vCPUs, summing to 9.9 min.", "r²SCAN single point, 10 runs: from 30 s (22 atoms, 108 k-points, cell with vacuum) to 3.4 min (22 atoms, 540 k-points) on 16 vCPUs, summing to 18 min.", "Together these used 9.8 vCPU-hours.", "These runs were for 5 cuts of its faces together."]}}